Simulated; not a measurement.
{"formula": "La2Sc2CSb2", "space_group": "I4/mmm", "property": "relaxed structure and formation energy", "method": {"name": "r²SCAN", "program": "dft", "known_error": "On compounds other than oxides and halides in our tests, it missed measured formation enthalpies by 0.06 eV per atom and volumes by 1.6% on average. Its competing phases and elements may have used one too. Put on one zero, their energies agreed within 0.13 meV per atom in nine of ten, but about one magnetic run in fifty ended in another state."}, "notes": ["A learned potential took the relaxation's first steps, and DFT finished it. No distortion of lower symmetry was looked for, except any that an order of spins or orbitals brings, so the crystal may be unstable against one.", "The values with spin–orbit coupling rest on a further run, with no atom moved and the spins started along c. All the others leave it out.", "The hull is built from a list of measured and predicted phases of these elements, in the same method. Most of those were relaxed by a learned potential and then loosely by DFT, which in a few left the potential's cell as it was.", "In our tests the cohesive energies of 22 transition metals missed by 0.4 eV per atom on average, and a compound carries its elements' errors in proportion.", "The states at the Fermi level are averaged over about 0.1 eV.", "Our list of phases has no other structure of this formula, so none was compared."], "caution": "Some of these results are doubtful; see the notes after them.", "structure": {"cell": {"a": 4.594, "c": 16.526}, "sites": [["La", "4e", 0, 0, 0.1628], ["Sc", "4c", 0, 0.5, 0], ["C", "2a", 0, 0, 0], ["Sb", "4e", 0, 0, 0.3718]], "relaxed_in": "r²SCAN", "before_relaxation": {"source": "a calculated one from the Alexandria database", "space_group": "I4/mmm", "cell": {"a": 4.6, "c": 16.476}, "sites": [["La", "4e", 0, 0, 0.1627], ["Sc", "4c", 0, 0.5, 0], ["C", "2a", 0, 0, 0], ["Sb", "4e", 0, 0, 0.3709]]}}, "values": {"formation_energy_eV_per_atom": -1.151, "energy_above_hull_meV_per_atom": 0, "cohesive_energy_eV_per_atom": 5.24, "band_gap_eV": 0.0, "states_at_fermi_level_per_eV_per_atom": 0.63, "unenhanced_sommerfeld_coefficient_mJ_per_K2_per_mol_of_atoms": 1.49, "density_g_per_cm3": 5.93, "volume_Å3_per_atom": 24.91, "magnetic_order": "ferromagnetic", "kind_of_order_is_decided_in_this_method": false, "net_moment_μB_per_formula_unit": 1.17, "formation_energy_with_spin_orbit_eV_per_atom": -1.152, "band_gap_with_spin_orbit_eV": 0.0, "states_at_fermi_level_with_spin_orbit_per_eV_per_atom": 0.63, "dimensions_of_bonding": 3, "is_polar": false, "nearest_neighbours_Å": {"Sc–C": 2.3, "La–C": 2.69, "Sc–Sb": 3.12}, "neighbours": {"La": "1 C at 2.69 Å, 5 Sb (4 at 3.30 and 1 at 3.46 Å) and 4 Sc at 3.54 Å", "Sc": "2 C at 2.30 Å (180° apart), 4 Sb at 3.12 Å, 4 Sc at 3.25 Å and 4 La at 3.54 Å", "C": "4 Sc at 2.30 Å and 2 La at 2.69 Å [CSc₄La₂ octahedron]", "Sb": "4 Sc at 3.12 Å and 5 La (4 at 3.30 and 1 at 3.46 Å)"}, "lowest_mixture_of_other_formulas": [{"formula": "LaSb", "space_group": "Fm-3m", "share_of_atoms": 0.571, "formation_energy_eV_per_atom": -1.534, "structure_is_from": "the Materials Project"}, {"formula": "Sc2C", "space_group": "R-3m", "share_of_atoms": 0.429, "formation_energy_eV_per_atom": -0.579, "structure_is_by_analogy": true}], "energy_above_that_mixture_meV_per_atom": -26}, "notes_on_the_results": {"notes": ["The formation energy is relative to double hcp La, hcp Sc (ferromagnetic in r²SCAN, unlike the real metal; the moments lower it by about 40 meV per atom), graphite and rhombohedral Sb.", "The relaxed crystal is itself among the listed phases, one from Alexandria.", "The magnetic order is undecided, since a rougher run with opposed spins, which are slight within the atomic spheres, ended near or below parallel spins and wasn't followed up. DFT often gives a metal weak moments that the real one lacks, so this one's may not be real."]}, "run_times": {"relaxation_and_ground_state": ["The learned potential PET-MAD, first guess at the structure, which DFT may not use (7 atoms): 14 s on 4 vCPUs (AMD EPYC).", "r²SCAN single point, 11 runs: from 11 s (7 atoms, 243 k-points, light settings) to 54 s (7 atoms, 243 k-points, spin-polarised, light settings) on 4 vCPUs (AMD EPYC), summing to 4.9 min.", "r²SCAN single point, 2 runs (14 atoms, spin-polarised, light settings): 16 s (128 k-points) and 59 s (144 k-points) on 16 vCPUs (AMD EPYC).", "r²SCAN relaxation (7 atoms, 243 k-points, spin-polarised, 6 steps): 24 s on 16 vCPUs (AMD EPYC).", "r²SCAN relaxation (7 atoms, 243 k-points, 5 steps): 23 s on 4 vCPUs (AMD EPYC).", "r²SCAN single point with band energies (7 atoms, 512 k-points, bands at 128 k-points, spin-polarised): 23 s on 16 vCPUs (AMD EPYC).", "r²SCAN single point with density of states (7 atoms, 147 k-points, 1,176-point k-mesh for the density of states, spin-polarised): 11 s on 16 vCPUs (AMD EPYC).", "r²SCAN+SOC single point with density of states (7 atoms, 147 k-points, 1,176-point k-mesh for the density of states): 70 s on 16 vCPUs (AMD EPYC).", "Together these used 76 vCPU-minutes."]}}